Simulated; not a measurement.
{"formula": "BiSb3Te6", "space_group": "R-3m", "property": "point defect", "of": {"defect": "N on Te's site", "site": ["Te", "18h", 0.1621, 0.8379, 0.1192]}, "method": {"name": "HSE06 supercell at one k-point, with the atoms held where r²SCAN+rVV10 left them after a search in PBEsol, and corrected for its size", "program": "VASP 6.6.1, with our DFT code for the band gap and the permittivities, and pydefect 0.10.1 for the correction", "known_error": "Only two deep acceptors' levels were checked, which were 0.06 and 0.13 eV deeper than measured."}, "notes": ["Only the nearest neighbours are listed, so longer bonds may be left out.", "A shallow level's depth isn't the hybrid's own, since the model takes its mass and permittivity from the study in r²SCAN.", "The remaining notes are on the crystal's structure and ground state.", "The ground state's band edges weren't searched for again with spin–orbit coupling, so its gap with that may be too wide. The ground state's two gaps alone don't show whether spin–orbit coupling has inverted the bands.", "Without spin–orbit coupling, the gap in r²SCAN+rVV10 of a compound of Pb, Bi or Po can be far wider than the real one, as it is in PbTe and Bi₂Te₃.", "With spin–orbit coupling a gap in r²SCAN+rVV10 is usually too narrow, unless the bands are inverted, so it needn't be nearer the real one than the gap without."], "caution": "Some of these results are doubtful; see the notes after them.", "values": {"host_band_gap_eV": 0.52, "stable_charges": [0, -1], "transition_levels": [{"charges": "0/-1", "above_valence_band_eV": 0.0, "below_conduction_band_eV": 0.52, "kind": "shallow acceptor"}]}, "structure": {"cell": {"a": 8.628, "c": 31.106}, "sites": [["Bi", "6c", 0, 0, 0.3984], ["Sb", "18h", 0.1659, 0.8341, 0.9363], ["Te", "3a", 0, 0, 0], ["Te", "6c", 0, 0, 0.2162], ["Te", "9e", 0.5, 0, 0], ["Te", "18h", 0.1621, 0.8379, 0.1192]], "relaxed_in": "r²SCAN+rVV10", "starting_structure": "an ordered model of a disordered alloy, made by putting other elements into a structure from the Materials Project or the Crystallography Open Database and relaxing it with the learned potential PET-OMat"}, "ground_state": {"method": "r²SCAN+rVV10", "program": "our DFT code", "energy_above_hull_meV_per_atom": 0, "magnetic_order": "none"}, "notes_on_the_results": {"notes": ["Charges from +1 to −1 were calculated, in a supercell of 60 atoms whose images lie 11.5 Å apart. There, at one mean-value k-point, away from Γ, VASP relaxed nine defect structures with PBEsol, and then, with r²SCAN+rVV10, the best at each charge that the defect held. A relaxation stops, often at its first step in the second functional, once it is predicted to gain under 4 meV more in the first or 8 meV in the second, and that gain is counted. One that runs out of steps may have up to 50 meV left. The size correction (after Kumagai and Oba) uses a static permittivity of 26 to 154 by axis, from our DFT code's perturbation theory with r²SCAN. That functional gives this crystal a direct gap of only 0.39 eV, so the permittivity is a rough one, from a coarse k-mesh that avoids the points of high symmetry. Of three sites it is on the one that is lowest at a charge of −1, by 0.34 and 0.55 eV in PBEsol. Its other charges were started only there, and on another site its levels may differ. Of the four sites that Te has, only three were calculated.", "VASP then ran HSE06 on two of the defect's structures and on the perfect cell, with the atoms held. Those are the states that were stable in r²SCAN or might become so, and the hybrid hasn't tested any other charge. The valence-band top is the perfect cell's highest level, moved by r²SCAN's step from its k-point to the true top, and the gap of 0.5 eV is HSE06's by our DFT code. These values leave out spin–orbit coupling, which narrows the ground state's gap by 0.20 eV.", "As the Fermi level rises through the gap, the defect's charge goes from 0 to −1. (0/−1) is shallow: no deeper state of its hole was found, and a hydrogen-like model with a calculated band mass of 0.16 free-electron masses binds it by under 0.01 eV. No positive state was found to be stable in the gap.", "Counting from the valence-band top, the study from r²SCAN+rVV10's energies, in the same gap, has (0/−1) shallow, under 0.01 eV from the valence-band top by a hydrogen-like model.", "At a charge of −1, it has 2 Sb at 2.10 Å and 1 Bi at 2.34 Å, where Te had 2 Sb at 3.00 Å and 1 Bi at 3.06 Å, and lies 1.1 Å off the site.", "In HSE06 some of the charge is in a band at a charge of 0, so that state is left out.", "These further numbers aren't settled. A state at a charge of 0 isn't counted, since some of the charge is in a band. If it is counted, then by HSE06's own states, at 0 and −1, (0/−1) lies 0.34 eV inside the valence band. The energy of so spread a hole depends on the cell. At its one k-point, the perfect crystal's highest filled level lies 0.45 eV below the valence-band top, and the hole gains up to 0.07 eV by exchange with itself."]}, "run_times": {"this_property": ["Our DFT code, r²SCAN single point (20 atoms, 16 k-points): 11 s on 4 vCPUs (AMD EPYC).", "Our DFT code, r²SCAN single point (20 atoms, 108 k-points): 8 s on 16 vCPUs (AMD EPYC).", "Our DFT code, r²SCAN single point with band energies, 3 runs (20 atoms, 49 k-points): from 10 s (bands at 14 k-points) to 16 s (bands at 39 k-points) on 16 vCPUs (AMD EPYC), summing to 37 s.", "Our DFT code, r²SCAN single point with band energies (20 atoms, 36 k-points, bands at 4 k-points): 14 s on 4 vCPUs (AMD EPYC).", "Our DFT code, HSE06 single point with band energies (20 atoms, 25 k-points, bands at 5 k-points): 3.6 min on 32 vCPUs (AMD EPYC).", "Our DFT code, r²SCAN DFPT permittivity and Born charges with their ground state (20 atoms, 16 k-points): 5.5 min on 16 vCPUs (AMD EPYC).", "Our DFT code, r²SCAN DFPT Γ-point phonons with their ground state (20 atoms, 16 k-points): 32 min on 16 vCPUs (AMD EPYC).", "pydefect, finite-size charge corrections, 9 runs: 2 to 3 s each on 4 vCPUs, summing to 25 s.", "Its runs, timed or not, include those on the perfect crystal, and the semilocal search for the defect's structures."]}}